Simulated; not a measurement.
{"series": "Exchange of NEt2 in Ge(NEt2)4 with a co-reactant, in the gas", "what_changes": "the co-reactant", "about": "These values are gathered from the members' own records, and the series may have further members that aren't given here. A pair of members is compared in the methods that have both. The methods disagree on it if two put it in opposite orders, each by more than any stated margin, and it's otherwise too close to tell if one is within that margin. Signs are counted likewise. A percentage is null where the mean size is within the margin. Agreement between methods doesn't show that they're right.", "quantities": [{"quantity": "the reaction's enthalpy at 298 K, in kJ/mol", "methods_and_checks": ["Single points, in Gaussian bases, on PBE0-D3(BJ) structures, with shared vibrational and spin–orbit terms. CCSD(T) is in a triple-zeta basis, with MP2's correction to quadruple zeta. A member may never have been made. The check that follows covers only the members that are marked as within it. On 30 measured exchange enthalpies (nearly all the mean, per ligand, of replacing all of a centre's halides, methyls or hydrides with HF or water), ωB97M-V is off by a mean of 5 kJ/mol (11%), and passes the marks that were set beforehand."], "members": [{"member": "HF, which leaves F on the centre and gives H–NEt2", "ωB97M-V": -68.9, "PBE0-D3(BJ)": -70.2, "r²SCAN-D4": -81.4, "ωB97M(2)": -69.9}, {"member": "NH3, which leaves NH2 on the centre and gives H–NEt2", "ωB97M-V": 1.4, "PBE0-D3(BJ)": -3.2, "r²SCAN-D4": -4.8, "ωB97M(2)": -0.5}, {"member": "H2O, which leaves OH on the centre and gives H–NEt2", "ωB97M-V": -24.0, "PBE0-D3(BJ)": -26.8, "r²SCAN-D4": -34.5, "ωB97M(2)": -27.1}, {"member": "H2S, which leaves SH on the centre and gives H–NEt2", "ωB97M-V": -36.9, "PBE0-D3(BJ)": -49.5, "r²SCAN-D4": -47.4, "ωB97M(2)": -40.4}], "agreement": {"margin": 4.0, "all methods": {"on_each_member's_sign": {"agree": 3, "disagree": 0, "too_close_to_tell": 1}, "on_each_pair's_order": {"agree": 6, "disagree": 0}}, "PBE0-D3(BJ) against ωB97M-V": {"on_each_member's_sign": {"agree": 3, "disagree": 0, "too_close_to_tell": 1}, "on_each_pair's_order": {"agree": 6, "disagree": 0}, "mean_difference": -5.32, "mean_absolute_difference_as_percent_of_the_mean_size": 16.2, "mean_absolute_difference_in_changes_between_members_as_percent_of_their_mean_size": 16.0}, "r²SCAN-D4 against ωB97M-V": {"on_each_member's_sign": {"agree": 3, "disagree": 0, "too_close_to_tell": 1}, "on_each_pair's_order": {"agree": 6, "disagree": 0}, "mean_difference": -9.93, "mean_absolute_difference_as_percent_of_the_mean_size": 30.3, "mean_absolute_difference_in_changes_between_members_as_percent_of_their_mean_size": 8.4}, "ωB97M(2) against ωB97M-V": {"on_each_member's_sign": {"agree": 3, "disagree": 0, "too_close_to_tell": 1}, "on_each_pair's_order": {"agree": 6, "disagree": 0}, "mean_difference": -2.38, "mean_absolute_difference_as_percent_of_the_mean_size": 7.2, "mean_absolute_difference_in_changes_between_members_as_percent_of_their_mean_size": 3.9}}}, {"quantity": "the saddle point's enthalpy over the separate reactants at 298 K, in kJ/mol", "methods_and_checks": ["Single points, in Gaussian bases, on PBE0-D3(BJ) structures, with shared vibrational and spin–orbit terms. CCSD(T) is in a triple-zeta basis, with MP2's correction to quadruple zeta. A member may never have been made. The check that follows covers only the members that are marked as within it. A check on 9 measured activation energies (of β-hydride elimination from alkyls of B, Al and Ga, and of the decay of SiH4, Si2H6 and GeH4) missed its marks, as only 5 gave a saddle in PBE0. With ωB97M-V added for such saddles, 9 of the same cases give one, and ωB97M-V is off by a mean of 10 kJ/mol (6.3%), and most on Si2H6, whose saddle lies under its products. Its changes between like molecules are 83% off, and too few are clear for a verdict. Any complex of the two reactants isn't calculated here. Where a Lewis acid meets a base such as NH3 or H2O, the barrier from their complex can be higher by 100 kJ/mol or more."]}]}